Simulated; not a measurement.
{"formula": "CsSO3F", "space_group": "P2_1/c", "property": "spin–orbit splittings at the band edges", "method": {"name": "r²SCAN with spin–orbit coupling", "program": "dft", "known_error": "In our tests on 11 semiconductors with no atom heavier than tellurium, r²SCAN's split-off energies were typically 5% under the measured ones (in Carrier and Wei, arXiv:cond-mat/0403409), while its gaps are usually too narrow, and its spin splittings have had only one test against measurement (Sakano et al., arXiv:1205.3005)."}, "notes": ["The bands, and so the gap, were made self-consistent with spin–orbit coupling, with no atom moved.", "The crystal has an inversion, which with time reversal keeps every level twofold, so no band's spins are split.", "Coordinates of k are in the reciprocal axes of the conventional cell.", "The remaining notes are on the crystal's structure and ground state.", "The gap in r²SCAN is typically 20 to 30% too narrow, by our tests."], "caution": "The crystal's structure or ground state is in some doubt; see the notes after the results.", "structure": {"cell": {"a": 7.935, "b": 7.89, "c": 8.14, "beta": 118.2}, "sites": [["Cs", "4e", 0.2358, 0.1096, 0.2419], ["S", "4e", 0.2383, 0.5915, 0.2326], ["O", "4e", 0.0967, 0.7127, 0.1144], ["O", "4e", 0.1855, 0.0094, 0.8492], ["O", "4e", 0.336, 0.4997, 0.149], ["F", "4e", 0.4064, 0.7123, 0.3817]], "relaxed_in": "r²SCAN", "starting_structure": "a calculated one from the Materials Project"}, "values": {"r²SCAN_gap_without_the_coupling_eV": 6.28, "r²SCAN_gap_with_the_coupling_eV": 6.28, "valence_top_at": "near k = (0, 0.33, 0)", "conduction_bottom_at": "Γ", "valence_spin_splitting_meV": 0, "valence_spin_splitting_coefficient_α_eV_Å": 0, "conduction_spin_splitting_meV": 0, "conduction_spin_splitting_coefficient_α_eV_Å": 0}, "ground_state": {"method": "r²SCAN", "program": "dft", "energy_above_hull_meV_per_atom": 0, "magnetic_order": "none"}, "notes_on_the_results": {"notes": ["Without the coupling, neither edge is a threefold level that lies clear of the other bands, so no split-off energy is given.", "The remaining notes are on the crystal's structure and ground state.", "The crystal's relaxation moved far from the starting structure."]}, "run_times": {"this_property": ["r²SCAN+SOC single point with band energies (24 atoms, 3×3×3 k-mesh, with a search for the band edges over many further k-points): 26 s on 16 vCPUs (AMD EPYC)."]}}